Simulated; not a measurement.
{"formula": "Tl3U3VS8", "space_group": "R-3m", "property": "magnetic ground state among collinear orders", "method": {"name": "r²SCAN+rVV10", "program": "dft", "known_error": "On compounds of Ce, Yb and the actinides in our tests, it told rightly whether a magnet has a net moment or is an antiferromagnet in 29 of 41, and gave moments to 30 of 43 that have no magnetic order. Its competing phases and elements may have used any of our builds. Put on one zero, their energies agreed within 0.13 meV per atom in nine of ten, but about one magnetic run in fifty ended in another state."}, "notes": ["The moments are spins alone, and a site's is that within a sphere whose radius is about 0.4 of its atom's shortest bond.", "A label such as S1 counts that element's sites, in the structure's order.", "The values with spin–orbit coupling rest on a further run, with no atom moved and the spins started along c. All the others leave it out. A small change in an actinide's spin doesn't show that the coupling matters little.", "The polarisation is averaged over about 0.1 eV.", "A partly filled 5f shell has several states in r²SCAN, and a calculation can end in one that is up to 0.1 eV per atom above the lowest, with another gap and another ranking of the magnetic orders.", "The moments on uranium are the spins alone, without the orbital moment, which opposes the spin and is usually as large or larger. The real moments on uranium, and their order, may be quite different, or they may vanish.", "Without a U, r²SCAN+rVV10 can turn an insulating sulfide or selenide with moments into a metal, as r²SCAN did GaV₄S₈ in our tests, though most such metals had no gap in HSE06 either.", "r²SCAN+rVV10 can give a metal moments that are too large, or that the real one lacks, and can choose the wrong order."], "caution": "Some of these results are doubtful; see the notes after them.", "structure": {"cell": {"a": 7.843, "c": 22.559}, "sites": [["Tl", "9d", 0.5, 0, 0.5], ["U", "9e", 0.5, 0, 0], ["V", "3a", 0, 0, 0], ["S", "6c", 0, 0, 0.2656], ["S", "18h", 0.1588, 0.8412, 0.0634]], "relaxed_in": "r²SCAN+rVV10", "starting_structure": "a calculated one from the Alexandria database"}, "values": {"magnetic_order": "ferromagnetic", "kind_of_order_is_decided_in_this_method": false, "net_moment_μB_per_formula_unit": 10.0, "magnetisation_T": 0.29, "site_moments_μB": {"U": 2.17, "V": 2.3, "S1": -0.05, "S2": -0.06}, "spin_polarisation_at_fermi_level_percent": 100, "whole_band_gap_of_the_insulating_spin_eV": 2.54, "with_spin_orbit": {"sizes_of_spin_moments_μB": {"U": 2.02, "V": 2.31}, "net_spin_moment_μB_per_formula_unit": 9.63}, "without_it_on_the_same_k_points": {"sizes_of_spin_moments_μB": {"U": 2.17, "V": 2.3}, "net_spin_moment_μB_per_formula_unit": 10.0}, "list_of_orders": [{"order": "parallel spins", "energy_meV_per_magnetic_atom": 0}, {"order": "spins opposed in none of the U–U pairs at 3.92 Å, none of the U–V pairs at 3.92 Å and half of the U–U pairs at 7.85 Å", "energy_meV_per_magnetic_atom": 0.4}, {"order": "spins opposed in none of the U–U pairs at 3.92 Å, none of the U–V pairs at 3.92 Å and all of the U–U pairs at 7.85 Å", "energy_meV_per_magnetic_atom": 1.4}, {"order": "U opposed to V (spins opposed in none of the U–U pairs at 3.92 Å, all of the U–V pairs at 3.92 Å and none of the U–U pairs at 7.85 Å)", "energy_meV_per_magnetic_atom": 43}]}, "ground_state": {"method": "r²SCAN+rVV10", "program": "dft", "energy_above_hull_meV_per_atom": 63}, "notes_on_the_results": {"notes": ["By their coarse meshes of k-points, the list's energies can be several meV off.", "The magnetic order is undecided, since the lowest states are too close to rank with confidence. One of them has opposed spins and no net moment, and the values are for another.", "This is the lowest state found from 11 collinear starts. The list's distances and energies, per U or V atom, are from rougher runs with fewer k-points, on the structure relaxed from parallel spins. With the full k-points, and relaxed only where that promised a gain, the best other state of short period (spins opposed in none of the U–U pairs at 3.92 Å, none of U–V at 3.92 Å and all of U–U at 7.85 Å) lies 1.0 meV per U or V atom higher. An order that turns over less often, as with two layers up and two down, or unevenly, as with one spin in four, lies closer to parallel spins, at +0.5 meV per U or V atom with the full k-points, but isn't counted as the best other state. The list leaves out further states, from +42 up.", "It is a half-metal, with its gap in the minority spin. r²SCAN puts the filled 5f levels of uranium too high and the empty ones too low, which can close a gap, and then makes its magnetic order and spin polarisation unreliable."]}}